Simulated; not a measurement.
{"step": "Ru(EtCp)2* + O* → Ru(cyclo[C(CHCH3)CHCHCHCH])(EtCp)* + OH*", "covered_by": "O*, 8 in the cell, or 5.0 a nm²", "abbreviations": {"EtCp": "ethylcyclopentadienyl, C7H9"}, "face": "Ru(0001)", "about": "Part of a network of reactions for the thermal atomic layer deposition of Ru on itself. The slab was cut from the crystal at rev-vdW-DF2's lattice (a = 2.711, c = 4.276 Å), and is 6.4 Å thick, with its lowest 50% of atoms held. In rev-vdW-DF2's tests of this slab with Cl, CO and an adatom, a finer k-mesh than the energies' moved an energy of adsorption by up to 0.01 eV (0.5%), a wider cell (where the site was the same) by 0.01 eV (0.6%), and more held layers by 0.07 eV (3.3%), where the percentages are of those energies' mean size.", "method": "Plane-wave PAW DFT in our DFT code. rev-vdW-DF2 made the structures and vibrations, from starts that learned potentials proposed, and r²SCAN+rVV10, optB88-vdW and RPBE are single points on those structures. optB88-vdW is close kin to rev-vdW-DF2, so their agreement shows little. RPBE has no dispersion, so it binds large fragments too weakly, to the slab and to each other. A star marks what is adsorbed. Energies are electronic, with no zero-point energy unless they say so. PET-MAD ran with D3 dispersion. The slab is Ru100, with its lowest 50 atoms held, in a cell of 1.59 nm² by 27.5 Å, with a dipole correction. Its k-mesh is 2×2 shifted for structures and 3×3 shifted for energies, which are extrapolated from a Gaussian smearing of 0.2 eV. Each energy had a search for lower electronic states. rev-vdW-DF2's also tested for a magnet, and the other methods have spin only where it found one. In a bond or a structure the slab's atoms are marked (s) and the layer's (l), and z is from the slab's highest atom under the layer alone. Atoms count as bonded within 1.22 times the sum of their covalent radii plus 0.1 Å, and hollows of different stacking aren't told apart. Wavenumbers are with the slab held still, so by the reduced mass the stretch of a bond to one of its atoms is too low, by up to about half where that atom is much the lighter. The layer is held still too, so the stretch of a heavy atom's bond to one of its light atoms can be several times too low. The layer's copies are spectators, and whatever the equation names is added to them. Every structure has that same count, which stay whole on the slab but are arranged anew, and its energy is taken against the layer alone, as its own search arranged it, which needn't be the lowest way. What is added can squeeze the spectators into the rest of a small cell, which can cost more than on a wide face at this coverage. Only a metal atom that is added, bare or in a complex, may bond to spectators, and not if one of its ligands is their like. Any other bond to one counts as another species, and so as another step. Whether such a layer would form, or last at a process's temperature, isn't tested here. Each reactant and product is at its lowest found, in a cell of its own with the whole layer. But Ru(EtCp)2* was sought by landing the free molecule, so a lower form may lie behind a barrier. A path may pass through such a form, and the values still count from the given one.", "the_layer_alone_in_rev-vdW-DF2": {"copies_by_their_bonds": {"O to 3 Ru": 8}}, "search": "The learned potential PET-MAD began 18 scans and 40 guesses with the bonds half made, tried tops in 64 further arrangements of the spectators, and refined the lowest. DFT tried 4 of its lowest paths, and a lower one may exist. Moves between sites, of the spectators too, are taken to be faster than the step.", "known_errors": ["Against 15 barriers of small molecules on Ru, Rh, Ir and NiAl, derived from measurements (three are those of functionals that match molecular beams, one of them RPBE), the mean absolute error was 0.41 eV (46% of the mean size) in rev-vdW-DF2, 0.50 (55%) in r²SCAN+rVV10, 0.35 (39%) in optB88-vdW and 0.16 (18%) in RPBE. On average rev-vdW-DF2 put the 7 from the gas 0.56 eV (77%) too low, the 5 splittings on the surface 0.29 eV (31%) too low and the 3 recombinations 0.28 eV (22%) too high. In rev-vdW-DF2, 29 differences between them of over 0.2 eV (0.87 on average) were 58% off, and 86% had the right sign. So rev-vdW-DF2 missed our pass mark (0.2 eV and 25%, with differences under 50% off and 85% right in sign). RPBE met it. Trends between faces are barely tested. No measured case had a halogen, a precursor or a large ligand, or was on Mo or a silicide.", "In all 26 whole reactions that were checked against tabulated enthalpies (of metal halides, carbonyls and RuO₄), all four methods put the way from the gaseous precursor to the film too far uphill, by a mean 1.6 to 1.9 eV a molecule (47% to 57% of the mean size). Their spread doesn't show this error, and how it's shared among the steps is unknown.", "That check is of clean faces. Among spectators only two values were checked, water's binding among O on Ru and CO's barrier to burning among O on Rh (with 0.44 of a layer, against the measured 0.5), and the mean absolute error was 0.18 eV (20% of the mean size) in rev-vdW-DF2, 0.33 (37%) in r²SCAN+rVV10, 0.18 (21%) in optB88-vdW and 0.27 (30%) in RPBE. These are too few for a pass.", "A lower arrangement may exist. A fragment that is no step's reactant has seldom had such a start.", "Of 161 random states and tops on covered faces, a search twice as long from another seed found one lower by over 0.1 eV for 29 (18%), by 1.12 eV at most, and only a higher one for 25. It found one for 1 of the 2 that had none.", "In 14 random cases with no spin in the narrower cells, VASP's r²SCAN+rVV10 gave the saddles' heights over their two ends within 0.008 eV of this program's on average (1.0% of their mean size), and 0.04 eV at worst."], "outcome": "On the lowest proposed path DFT found no saddle, and its products relaxed straight back to the reactants. The path may rise further, so the barrier is a lower bound for it. The top is no stationary point: DFT relaxed it with its reacting coordinates held where PET-MAD's path was highest, and with springs on any other bond within the adsorbate that was about to part.", "top_above_the_reactants_eV": {"covered": {"rev-vdW-DF2": 1.39, "r²SCAN+rVV10": 1.5, "optB88-vdW": 1.4, "RPBE": 1.44, "range": "0.11 eV, 8% of their mean size (0.11 eV without RPBE)"}}, "rates": {"about": "By transition-state theory, at kT/h over the highest in free energy of the top and the two sides, with no tunnelling, diffusion or count of equivalent paths. Where two fragments meet, a constant is per site, and is to be multiplied by both coverages. The adsorbate's atoms vibrate harmonically on a rigid slab, with imaginary modes and those under 50 cm⁻¹ raised to that, which understates the entropy of what is loosely bound. They leave out the layer's own vibrations and the entropy of its arrangements. The products apart have no energy here, so no rise to them is counted.", "°C": [200, 300, 400], "forward": {"rev-vdW-DF2_zero_point_change_to_the_top_eV": -0.16, "rev-vdW-DF2_prefactor_over_the_top_at_300_°C_per_s": "3.4e+12", "log10_rate_constant_per_s": {"rev-vdW-DF2": [-0.6, 1.8, 3.4], "r²SCAN+rVV10": [-1.8, 0.8, 2.6], "optB88-vdW": [-0.6, 1.7, 3.4], "RPBE": [-1.1, 1.3, 3.1], "range": [1.2, 1.0, 0.8], "range_without_RPBE": [1.2, 1.0, 0.8]}}}, "in_rev-vdW-DF2": {"apart": {"Ru(EtCp)2*": "C to 1 Ru (×3); H to 1 Ru", "O*": "O to 3 Ru"}, "along_the_path": {"before": {"eV_against_the_top_on_the_structures_mesh": -1.41, "parting_C22–H24_Å": 1.1, "forming_H24–O34_Å": 2.3, "bonded": "C to 1 Ru (×2); C to 3 Ru; H to 1 Ru; O to 3 Ru"}, "top": {"eV_against_the_top_on_the_structures_mesh": 0.0, "parting_C22–H24_Å": 1.61, "forming_H24–O34_Å": 1.07, "bonded": "C to 1 Ru (×2); C to 2 Ru; H to 1 Ru; O to 3 Ru"}}, "at_the_top": {"bonds_to_the_slab_Å": {"C28–Ru(s)": [2.42], "C30–Ru(s)": [2.26, 2.51], "H31–Ru(s)": [1.93], "C32–Ru(s)": [2.39], "O34–Ru(s)": [2.07, 2.08, 2.13]}, "own_bonds_Å": {"C2–C6": 1.53, "Ru1–C9": 2.22, "C6–C9": 1.5, "Ru1–C10": 2.19, "C9–C10": 1.44, "Ru1–C12": 2.17, "C10–C12": 1.44, "Ru1–C14": 2.16, "C12–C14": 1.44, "Ru1–C16": 2.16, "C9–C16": 1.44, "C14–C16": 1.44, "C18–C22": 1.5, "Ru1–C25": 2.3, "C22–C25": 1.42, "Ru1–C26": 2.2, "C25–C26": 1.44, "Ru1–C28": 2.18, "C26–C28": 1.44, "Ru1–C30": 2.2, "C28–C30": 1.5, "C30–H31": 1.17, "Ru1–C32": 2.25, "C25–C32": 1.47, "C30–C32": 1.49}, "bader_charge_e": -0.5, "bader_charges_e": {"Ru1": 0.65, "C2": 0.03, "C6": 0.06, "C9": -0.07, "C10": -0.11, "C12": -0.1, "C14": -0.1, "C16": -0.1, "C18": 0.04, "C22": -0.1, "C25": -0.06, "C26": -0.1, "C28": -0.21, "C30": -0.29, "C32": -0.23, "O34": -0.98}, "work_function_eV": {"the_layer_alone": 5.69, "with_it": 4.31}, "wavenumbers_cm-1": "369i 15 40 41 56 68 80 97 101 125 142 163 173 187 229 232 265 277 345 362 370 386 392 413 415 446 458 464 516 564 575 586 614 617 650 736 755 760 794 806 813 826 833 845 858 878 888 892 897 900 965 968 997 1003 1007 1011 1031 1032 1040 1045 1057 1070 1108 1159 1189 1214 1241 1245 1254 1298 1307 1345 1351 1356 1364 1370 1378 1409 1417 1436 1439 1444 1448 1455 1691 2290 2881 2900 2923 2933 2960 2999 3008 3015 3031 3085 3099 3118 3132 3142 3145 3149", "to_the_nearest_spectators_Å": ["H29–O(l) 2.30", "H33–O(l) 2.33", "O34–O(l) 2.70"], "structure_Å": "Ru1 0.00 0.00 3.97; C2 -3.89 -0.62 3.70; H3 -3.22 -1.24 3.08; H4 -4.82 -0.47 3.12; H5 -4.15 -1.19 4.60; C6 -3.26 0.73 4.04; H7 -3.10 1.32 3.12; H8 -3.96 1.32 4.66; C9 -1.96 0.64 4.79; C10 -1.46 -0.48 5.53; H11 -1.94 -1.45 5.62; C12 -0.20 -0.12 6.13; H13 0.41 -0.76 6.76; C14 0.09 1.23 5.74; H15 0.97 1.80 6.03; C16 -0.98 1.69 4.90; H17 -1.05 2.66 4.43; C18 2.99 -2.75 4.65; H19 3.34 -3.77 4.89; H20 3.86 -2.19 4.27; H21 2.70 -2.27 5.60; C22 1.87 -2.79 3.65; H23 1.17 -3.63 3.71; H24 2.64 -3.25 2.31; C25 1.38 -1.60 3.06; C26 2.00 -0.30 3.10; H27 2.94 -0.06 3.58; C28 1.25 0.63 2.30; H29 1.41 1.71 2.29; C30 0.04 -0.07 1.77; H31 -0.99 0.46 1.83; C32 0.15 -1.47 2.27; H33 -0.69 -2.17 2.34; O34 3.00 -3.39 1.31; Ru(s) 1.59 0.56 -0.09; Ru(s) -1.09 0.51 -0.10; Ru(s) 0.29 -1.79 -0.09; Ru(s) 1.59 -4.15 -0.02; Ru(s) 4.42 -4.20 -0.07; Ru(s) 2.96 -1.81 -0.03; O(l) 1.70 3.72 1.20; O(l) -2.38 -3.30 1.20; O(l) 1.66 -5.73 1.19"}}, "notes": ["On the clean face's lowest proposed path DFT found no saddle, as it only rises towards the products, so there is no top to compare.", "Some of the clean face's values are from a cell of another width."], "run_times": ["a search for a fragment's layers with the learned potential PET-MAD (137 atoms): 3,325 s on 16 vCPUs (AMD EPYC).", "anneals by molecular dynamics, and relaxations with a learned potential, and not DFT (108 atoms): 91 s on one shared H100.", "relaxations with a learned potential, and not DFT (108 atoms): 1 s on one shared H100.", "rev-vdW-DF2 relaxation of a slab in our DFT code, 4 runs (108 atoms): 76 to 169 s each on 16 vCPUs (AMD EPYC).", "rev-vdW-DF2 single point on a slab in our DFT code, with a search for lower electronic states, 4 runs (108 to 142 atoms): 48 to 1,409 s each on 16 vCPUs (AMD EPYC).", "a search for a fragment's poses with the learned potential PET-MAD (133 atoms): 593 s on 16 vCPUs (AMD EPYC).", "a search for a step's saddles with the learned potential PET-MAD, 2 runs (134 to 142 atoms): 914 to 3,077 s each on 16 vCPUs (AMD EPYC).", "a search for a fragment's poses among spectators with the learned potential PET-MAD (141 atoms): 482 s on 16 vCPUs (AMD EPYC).", "rev-vdW-DF2 search for a saddle and its ends in our DFT code, with the learned potential PET-MAD choosing the steps (142 atoms): 3,976 s on 16 vCPUs (AMD EPYC).", "r²SCAN+rVV10 single point on a slab in our DFT code, with a search for lower electronic states, 2 runs (108 to 142 atoms): 284 to 628 s each on 16 vCPUs (AMD EPYC).", "optB88-vdW single point on a slab in our DFT code, with a search for lower electronic states, 2 runs (108 to 142 atoms): 93 to 197 s each on 16 vCPUs (AMD EPYC).", "RPBE single point on a slab in our DFT code, with a search for lower electronic states, 2 runs (108 to 142 atoms): 75 to 154 s each on 16 vCPUs (AMD EPYC).", "rev-vdW-DF2 force constants of an adsorbate by finite differences in our DFT code, 6 runs (142 atoms): 1,504 to 2,017 s each on 16 vCPUs (AMD EPYC)."]}